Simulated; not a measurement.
{"series": "Knocking Mo, kicked with one shared ligand, off bare Mo(110), along the normal, after a modification (added Cl)", "what_changes": "the coverage, and with it the site", "about": "These values are gathered from the members' own records, and the series may have further members that aren't given here. A pair of members is compared in the methods that have both. The methods disagree on it if two put it in opposite orders, each by more than any stated margin, and it's otherwise too close to tell if one is within that margin. Signs are counted likewise. A percentage is null where the mean size is within the margin. Agreement between methods doesn't show that they're right.", "quantities": [{"quantity": "the least kick that takes it off, in eV", "methods_and_checks": ["Molecular dynamics in r²SCAN in VASP, on few k-points, with each threshold found to within 3%. Where surfaces are compared, each has one site, chosen for its few bonds to the host, and beside a foreign atom if any is. It needn't be the easiest site. A group's atoms all get the same velocity, and the threshold for a recoil of just one of them could be quite different. A sample was searched again in other functionals. Three thresholds in r²SCAN were checked against electron-beam damage. A threshold's largest part is the energy to free an atom, which was checked by 24 elements' cohesive energies, without zero-point or spin–orbit terms. In r²SCAN those are a mean of 0.36 eV (6%) off, and the differences between elements 0.51 eV (25%), of which 94% have the right sign. The three thresholds meet the marks that were set beforehand, but those differences miss theirs, of 20%, so a comparison between elemental solids is rough."], "members": [{"member": "1 in the cell, or 1.2 per nm²: MoCl from atom 59, with 12 bonds to Mo", "r²SCAN": 8.85}, {"member": "3 in the cell, or 3.6 per nm²: MoCl from atom 59, with 12 bonds to Mo", "r²SCAN": 9.12}, {"member": "4 in the cell, or 4.8 per nm²: MoCl from atom 52, with 13 bonds to Cl and Mo", "note": "It probably has to squeeze past another atom. Its own record lists doubts.", "r²SCAN": 10.2}, {"member": "6 in the cell, or 7.2 per nm²: MoCl from atom 37, with 13 bonds to Cl and Mo", "note": "It probably has to squeeze past another atom.", "r²SCAN": 10.1}]}, {"quantity": "the frozen removal energy, in eV", "methods_and_checks": ["In VASP, on few k-points. The energy to take the kicked atoms far away with every atom frozen, theirs and the slab's, as single points on the r²SCAN structure. The slab and the free atoms are each neutral, and each the lowest that a few starting spins led to. The other methods start from r²SCAN's electronic states, and only rVV10 has long-range dispersion. Nothing relaxes, so it's more than a desorption energy. It can't be measured."], "members": [{"member": "1 in the cell, or 1.2 per nm²: MoCl from atom 59, with 12 bonds to Mo", "r²SCAN": 8.23, "r²SCAN+rVV10": 8.77, "PBEsol": 9.79, "RPBE": 7.45}, {"member": "3 in the cell, or 3.6 per nm²: MoCl from atom 59, with 12 bonds to Mo", "r²SCAN": 8.55, "r²SCAN+rVV10": 9.11, "PBEsol": 10.12, "RPBE": 7.74}, {"member": "4 in the cell, or 4.8 per nm²: MoCl from atom 52, with 13 bonds to Cl and Mo", "note": "Its own record lists doubts.", "r²SCAN": 8.23, "r²SCAN+rVV10": 8.81, "PBEsol": 9.88, "RPBE": 7.36}, {"member": "6 in the cell, or 7.2 per nm²: MoCl from atom 37, with 13 bonds to Cl and Mo", "r²SCAN": 8.16, "r²SCAN+rVV10": 8.76, "PBEsol": 9.85, "RPBE": 7.27}], "agreement": {"margin": 0.1, "all methods": {"on_each_member's_sign": {"agree": 4, "disagree": 0}, "on_each_pair's_order": {"agree": 3, "disagree": 0, "too_close_to_tell": 3}}, "r²SCAN+rVV10 against r²SCAN": {"on_each_member's_sign": {"agree": 4, "disagree": 0}, "on_each_pair's_order": {"agree": 3, "disagree": 0, "too_close_to_tell": 3}, "mean_difference": 0.57, "mean_absolute_difference_as_percent_of_the_mean_size": 6.9, "mean_absolute_difference_in_changes_between_members_as_percent_of_their_mean_size": 17.1}, "PBEsol against r²SCAN": {"on_each_member's_sign": {"agree": 4, "disagree": 0}, "on_each_pair's_order": {"agree": 3, "disagree": 0, "too_close_to_tell": 3}, "mean_difference": 1.62, "mean_absolute_difference_as_percent_of_the_mean_size": 19.5, "mean_absolute_difference_in_changes_between_members_as_percent_of_their_mean_size": 40.2}, "RPBE against r²SCAN": {"on_each_member's_sign": {"agree": 4, "disagree": 0}, "on_each_pair's_order": {"agree": 3, "disagree": 0, "too_close_to_tell": 3}, "mean_difference": -0.838, "mean_absolute_difference_as_percent_of_the_mean_size": 10.1, "mean_absolute_difference_in_changes_between_members_as_percent_of_their_mean_size": 33.3}}}]}